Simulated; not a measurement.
{"step": "RuH(PF3)2* → RuH(PF3)* + PF3*", "face": "RuAl(100)", "about": "Part of a network of reactions for the thermal atomic layer deposition of RuAl on itself. The slab was cut from the crystal at rev-vdW-DF2's lattice (a = 2.993 Å), and is 8.8 Å thick, with its lowest 57% of atoms held and Al outermost. In rev-vdW-DF2 it had the lowest surface energy of 8 endings of 5 low-index faces that aren't polar, each in its smallest cell, at chemical potentials midway between those of the film's equilibria with its two neighbouring solids. In rev-vdW-DF2's tests of this slab with Cl, CO and an adatom, a finer k-mesh than the energies' moved an energy of adsorption by up to 0.02 eV (0.9%), a wider cell (where the site was the same) by 0.02 eV (0.9%), and more held layers by 0.02 eV (1.2%), where the percentages are of those energies' mean size.", "method": "Plane-wave PAW DFT in our DFT code. rev-vdW-DF2 made the structures and vibrations, from starts that learned potentials proposed, and r²SCAN+rVV10, optB88-vdW and RPBE are single points on those structures. optB88-vdW is close kin to rev-vdW-DF2, so their agreement shows little, and RPBE has no dispersion, so it binds large fragments too weakly. A star marks what is adsorbed. Each fragment is alone in its cell on a clean face, where a film that grows is crowded and rough. Energies are electronic, with no zero-point energy unless they say so. The slab is Al48Ru36, with its lowest 48 atoms held, in a cell of 1.07 nm² by 27.5 Å, with a dipole correction. Its k-mesh is 2×2 shifted for structures and 3×3 for energies, which are extrapolated from a Gaussian smearing of 0.2 eV. Each energy had a search for lower electronic states. rev-vdW-DF2's also tested for a magnet, and the other methods have spin only where it found one. Wavenumbers are with the slab held still, so by the reduced mass the stretch of a bond to one of its atoms is too low, by up to about half where that atom is much the lighter. Reactants and products are each at their lowest found, and apart, from runs that aren't among those timed here. Atoms count as bonded within 1.22 times the sum of their covalent radii plus 0.1 Å, and hollows of different stacking aren't told apart.", "search": "The learned potential PET-MAD began 18 scans and 40 guesses with the bonds half made, and refined the lowest, which it also tried at 24 other places. Another learned potential climbed from 32 copies of the lowest tops. DFT tried 3 of the lowest paths, and a lower one may exist. Moves between sites and conformers are taken to be faster than the step. One calculator jumped between all these structures, which is the likely cause of any warning on its trajectory's energy.", "known_errors": ["Against 15 barriers of small molecules on Ru, Rh, Ir and NiAl, derived from measurements (three are those of functionals that match molecular beams, one of them RPBE), the mean absolute error was 0.41 eV (46% of the mean size) in rev-vdW-DF2, 0.50 (55%) in r²SCAN+rVV10, 0.35 (39%) in optB88-vdW and 0.16 (18%) in RPBE. On average rev-vdW-DF2 put the 7 from the gas 0.56 eV (77%) too low, the 5 splittings on the surface 0.29 eV (31%) too low and the 3 recombinations 0.28 eV (22%) too high. In rev-vdW-DF2, 29 differences between them of over 0.2 eV (0.87 on average) were 58% off, and 86% had the right sign. So rev-vdW-DF2 missed our pass mark (0.2 eV and 25%, with differences under 50% off and 85% right in sign). RPBE met it. Trends between faces are barely tested. No measured case had a halogen, a precursor or a large ligand, or was on Mo or a silicide.", "In all 26 whole reactions that were checked against tabulated enthalpies (of metal halides, carbonyls and RuO₄), all four methods put the way from the gaseous precursor to the film too far uphill, by a mean 1.6 to 1.9 eV a molecule (47% to 57% of the mean size). Their spread doesn't show this error, and how it's shared among the steps is unknown.", "A random 162 steps were searched again on PET-MAD alone, about three times as hard and from another seed. In rev-vdW-DF2 its top was over 0.1 eV lower (about 14% of a typical barrier) in 24, and that much higher in 11. Only 10 of the lower ones were converged saddles that lead to the products, and those were at most 0.5 eV lower.", "As a test of the program alone, VASP made r²SCAN+rVV10 single points on the same structures for 1099 steps of smaller fragments without spin. Its barriers differed from our DFT code's by a mean 0.004 eV (0.6% of their mean size), and by at most 0.03."], "outcome": "On the lowest proposed path DFT couldn't converge this step's saddle, so the barrier is only an estimate, which may be too high or too low. The top is no stationary point: DFT relaxed it with its reacting coordinates held where PET-MAD's path was highest, and with springs on any other bond within the adsorbate that was about to part. Its distances from the slab were held too, as a first relaxation slid away from that point or was otherwise unsound. ", "in_rev-vdW-DF2": {"apart": {"RuH(PF3)2*": "Ru to 4 Al and 1 Ru; P to 1 Al (×2); H to 1 Al", "RuH(PF3)*": "Ru to 4 Al and 1 Ru", "PF3*": "P to 4 Al; F to 1 Al (×2)"}, "at_the_top": {"bonds_to_the_slab_Å": {"Ru1–Al(s)": [2.47, 2.47, 2.48, 2.5], "Ru1–Ru(s)": [2.9], "F2–Al(s)": [2.09]}, "own_bonds_Å": {"F2–P3": 1.71, "P3–F4": 1.58, "P3–F5": 1.64, "Ru1–P7": 2.18, "F6–P7": 1.59, "P7–F8": 1.6, "P7–F9": 1.6, "Ru1–H10": 1.64}, "bader_charge_e": -2.4, "bader_charges_e": {"Ru1": -1.57, "F2": -0.86, "P3": 2.1, "F4": -0.77, "F5": -0.83, "F6": -0.8, "P7": 2.25, "F8": -0.8, "F9": -0.81}, "work_function_eV": {"clean": 3.36, "with_it": 4.71}, "d_band_centre_of_the_bonded_atoms_when_clean_eV": -1.24, "largest_move_of_a_slab_atom_Å": 0.19, "wavenumbers_cm-1": "30i 21i 9i 21 59 69 78 91 99 117 121 129 173 213 288 296 314 319 347 357 430 494 527 574 638 759 767 795 832 1822"}}, "run_times": ["a search for a fragment's poses with the learned potential PET-MAD (94 atoms): 687 s on 16 vCPUs (AMD EPYC).", "a search for a step's saddles with the learned potential PET-MAD (94 atoms): 1,201 s on 16 vCPUs (Intel Xeon).", "rev-vdW-DF2 search for a saddle and its ends in our DFT code, with the learned potential PET-MAD choosing the steps, 3 runs (94 atoms): 630 to 3,661 s each on 16 vCPUs (AMD EPYC, Intel Xeon).", "rev-vdW-DF2 relaxation of a slab in our DFT code (84 atoms): 28 s on 16 vCPUs (AMD EPYC).", "rev-vdW-DF2 single point on a slab in our DFT code, with a search for lower electronic states, 3 runs (84 to 94 atoms): 16 to 451 s each on 16 vCPUs (AMD EPYC, Intel Xeon).", "r²SCAN+rVV10 single point on a slab in our DFT code, with a search for lower electronic states, 2 runs (84 to 94 atoms): 105 to 118 s each on 16 vCPUs (AMD EPYC).", "optB88-vdW single point on a slab in our DFT code, with a search for lower electronic states, 2 runs (84 to 94 atoms): 30 to 39 s each on 16 vCPUs (AMD EPYC).", "RPBE single point on a slab in our DFT code, with a search for lower electronic states, 2 runs (84 to 94 atoms): 25 to 34 s each on 16 vCPUs (AMD EPYC).", "searches for saddles and their ends with a learned potential, and not DFT (94 atoms): 32 s on one shared H100.", "rev-vdW-DF2 relaxation of a held top in our DFT code, with the learned potential PET-MAD choosing the steps, 2 runs (94 atoms): 60 to 207 s each on 16 vCPUs (AMD EPYC).", "rev-vdW-DF2 force constants of an adsorbate by finite differences in our DFT code, 2 runs (94 atoms): 497 to 1,128 s each on 16 vCPUs (Intel Xeon)."]}